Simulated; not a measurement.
{"formula": "ScIr2", "space_group": "Fd-3m", "property": "surface energy and work function", "of": {"face": "(1 0 0)", "terminations": ["Sc, with 2 Ir at 0.92 Å beneath it as cut", "2 Ir, with Sc at 0.92 Å beneath it as cut"]}, "method": {"name": "r²SCAN on a slab", "program": "dft", "known_error": "In our r²SCAN tests, work functions were 0.2 eV too low on average and up to 0.7 (37 faces of 16 crystals), and five elements' mean surface energies within 21% of measurement; compounds' are untested."}, "notes": ["The surface stress is rough: in our test on one face of a metal, it went from 0.8 to 1.9 N/m with the mesh and the thickness.", "The cut breaks 36.9 Sc–Ir (3.05 Å), 14.8 Ir–Ir (2.60 Å) and 7.4 Sc–Sc (3.19 Å) bonds per nm², for the two new faces together.", "The slab's two sides differ, so its energy and stress are their means, and any pair of numbers is in the order of the terminations.", "The slab is bare and stoichiometric. A learned potential (PET-OMat) chose its cut and starting positions, from which r²SCAN relaxed it, with its middle held. A reconstruction may have been missed, and no other thickness was tried.", "The values leave out spin–orbit coupling.", "The remaining notes are on the crystal's structure and ground state.", "A real form can lie above another if it is made at high pressure or temperature. DFT can also misrank two forms, as r²SCAN puts rutile above anatase, and hcp Co above bcc."], "caution": "The crystal's structure or ground state is in some doubt; see the notes after the results.", "values": {"mean_surface_energy_J_per_m2": 2.32, "work_function_eV": [3.77, 4.87], "mean_tensile_surface_stress_averaged_over_directions_N_per_m": 2.5, "outer_atoms_move_out_from_slab_middle_A": [{"Sc": -0.3}, {"Ir": -0.15}]}, "structure": {"origin_choice": 2, "cell": {"a": 7.359}, "sites": [["Sc", "8a", 0.125, 0.125, 0.125], ["Ir", "16d", 0.5, 0.5, 0.5]], "relaxed_in": "r²SCAN", "starting_structure": "a measured one from the Crystallography Open Database", "slab": {"atoms": 24, "thickness_A": 14.7, "surface_cell": {"a": 5.2, "b": 5.2, "gamma": 90.0}}}, "ground_state": {"method": "r²SCAN", "program": "dft", "energy_above_hull_meV_per_atom": 37, "magnetic_order": "none"}, "notes_on_the_results": {"notes": ["Another cut of this face gives 2.24 J/m².", "Another cut of this face gives 2.3 J/m².", "The remaining notes are on the crystal's structure and ground state.", "The crystal lies 37 meV per atom above another structure of this formula, one from OQMD in space group P6_3/mmc."]}, "run_times": {"this_property": ["The learned potential PET-OMat, first guess at the structure, which DFT may not use (6 atoms): 9 s on 4 vCPUs (AMD EPYC).", "The learned potential PET-OMat, screening and relaxations of candidate slabs, 4 runs (at most 112 atoms): from 62 s (1 face) to 4.0 min (7 faces) on 16 vCPUs, summing to 7.9 min.", "r²SCAN relaxation in a fixed cell, 9 runs (cell with vacuum): from 13 s (24 atoms, 49 k-points, 5 steps) to 3.0 min (60 atoms, 21 k-points, 6 steps) on 16 vCPUs, summing to 10 min.", "r²SCAN single point, 11 runs: from 14 s (24 atoms, 121 k-points, cell with vacuum) to 97 s (12 atoms, 1,100 k-points) on 16 vCPUs, summing to 9.2 min.", "r²SCAN single point, 4 runs: from 34 s (6 atoms, 1,936 k-points) to 2.8 min (12 atoms, 1,056 k-points) on 4 vCPUs, summing to 4.9 min.", "r²SCAN single point (48 atoms, 66 k-points, cell with vacuum): 6 s on one H100 GPU.", "Together these used 7.6 vCPU-hours and 6 s of an H100.", "These runs were for 9 cuts of its faces together."]}}